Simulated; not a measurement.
{"material": "amorphous Ge₄₆Se₄₀S₁₄", "family": "infrared chalcogenide glasses", "design": {"base": "Ge", "second": "S", "second_percent": 14, "third": "Se", "third_percent": 40, "fourth": null, "fourth_percent": 0}, "nominal_atomic_percent": {"Ge": 46.0, "S": 14.0, "Se": 40.0}, "method": "One cell of this glass, which learned potentials quenched from the melt and DFT then relaxed. One cell's values scatter about the glass's. The melts were cooled under a load, which was chosen to bring six trial glasses near their measured densities. So fast a quench leaves more disorder than a real glass has, and the composition may really crystallise or unmix. VASP then calculated the cells in r²SCAN+rVV10 at one k-point, without spin. A cell counts as relaxed if no force is over 0.15 eV/Å. A learned potential proposes how the ions follow a strain or a field, and directions in which it slides are pinned. That can leave one cell's modulus a fifth too high. The moduli are Voigt's averages, an upper bound. Neighbours are counted within 0.4 Å of the sum of their covalent radii but not across four-membered rings, and their means are over the atoms. The mean bond length averages each kind of bond's median. The formation energy is from the elements' crystals and molecules, whose runs had their own cutoff and k-meshes, with no correction. The electrons' responses are plain r²SCAN's. The spectrum is of independent electrons on a finer mesh, with the empty bands raised by HSE06's shift. Tauc's line is fitted where α is 100,000 to 400,000 per cm. The index is at 1550 nm, from that spectrum alone. The index leaves out the defects' absorption, below the Tauc gap or under 0.25 eV in r²SCAN. A nearly gapless cell's index can be a fifth from the others'.", "check_against_measurements": {"summary": "Against measurements on chalcogenide films and glasses, this method's mean error, and its root-mean-square error in a change, were: density 3% low and 4% (32 cases, and 1 with no value); Young's modulus 14% low and 20% (32 cases); index 7% high and 11% (18 cases); dielectric constant κ 4% high and 24% (8 cases, and 2 with no value); Tauc gap 22% low and 29% (27 cases). Over amorphous materials of all sorts, they were 1% high and 2% for 50 bond lengths, and 1% high and 13% for 53 coordination numbers. Between like materials the Tauc gap did no better than predicting no change. There were too few cases to judge dielectric constant κ. No formation energy or thermal conductivity was compared.", "properties": {"density": {"bar": "met", "least_change_taken_as_resolved": "10%"}, "Young's modulus": {"bar": "missed, with an error in a change of 20%, against a bar of 13% and 44% for predicting no change", "least_change_taken_as_resolved": "22%"}, "refractive index": {"bar": "missed, with an error in a change of 11%, against a bar of 3.5% and 22% for predicting no change", "least_change_taken_as_resolved": "13%"}, "mean bond length": {"bar": "missed, with an error in a change of 2.7% among films, against a bar of 2% and 22% for predicting no change", "least_change_taken_as_resolved": "4%"}, "mean coordination number": {"bar": "missed, with an error in a change of 13% (15% among films), against a bar of 10% and 69% for predicting no change", "least_change_taken_as_resolved": "17%"}}, "failed": {"Tauc gap, between like materials": "an error in a change of 29%, against a bar of 9% and 24% for predicting no change"}}, "atoms_in_the_cell": {"Ge": 46, "S": 14, "Se": 40}, "density_g_per_cm3": 4.482, "youngs_modulus_gpa": 32.339, "mean_coordination": 2.84, "mean_bond_length_angstrom": 2.457, "formation_energy_ev_per_atom": -0.162, "static_dielectric_constant": 18.854, "refractive_index": 3.588, "tauc_gap_ev": 1.118, "bulk_modulus_gpa": 24.046, "shear_modulus_gpa": 12.673, "electronic_dielectric_constant": 10.29, "hse06_gap_between_levels_at_gamma_ev": 1.209, "failures": [], "structure_from_the_learned_potential": {"cubic_cell_side_angstrom": 13.733, "positions_angstrom": {"Ge": [[11.763, 5.673, 12.75], [12.001, 10.328, 4.318], [7.845, 10.961, 6.851], [8.16, 0.554, 3.821], [10.405, 5.205, 5.611], [2.886, 3.603, 13.367], [11.389, 12.51, 13.643], [5.857, 12.567, 5.998], [0.878, 9.814, 7.661], [1.307, 3.868, 5.235], [0.834, 12.581, 12.901], [9.415, 5.6, 13.31], [1.674, 13.331, 3.09], [7.866, 11.683, 13.181], [8.36, 4.138, 8.422], [6.437, 8.101, 13.185], [3.143, 5.514, 2.984], [1.697, 12.677, 6.389], [11.504, 12.762, 3.415], [4.746, 2.276, 4.168], [4.573, 5.277, 8.987], [5.088, 1.525, 11.533], [10.205, 7.039, 9.471], [6.111, 10.75, 2.377], [3.805, 7.331, 11.974], [12.702, 1.203, 2.897], [6.196, 4.603, 0.135], [0.034, 7.495, 10.374], [11.309, 1.932, 6.296], [10.105, 9.759, 6.233], [2.43, 4.451, 9.928], [13.379, 12.937, 9.267], [3.524, 11.951, 9.507], [13.349, 6.375, 8.179], [2.344, 10.932, 2.526], [4.173, 7.926, 1.285], [0.135, 2.04, 0.711], [4.439, 11.47, 13.072], [7.316, 13.293, 9.538], [10.377, 0.938, 9.965], [9.93, 3.382, 10.54], [4.386, 5.027, 6.51], [13.297, 9.032, 1.424], [11.367, 4.801, 2.381], [10.532, 11.971, 9.781], [7.454, 7.188, 6.627]], "S": [[3.724, 13.125, 11.761], [4.491, 5.103, 12.307], [13.18, 11.564, 0.863], [1.922, 13.584, 8.664], [8.236, 11.25, 9.334], [8.014, 6.594, 8.743], [5.492, 12.469, 1.036], [2.774, 10.578, 6.84], [0.751, 9.623, 3.457], [12.225, 1.182, 8.483], [3.571, 2.936, 6.214], [12.95, 5.295, 0.876], [11.295, 5.508, 7.789], [2.121, 6.918, 1.615]], "Se": [[2.932, 6.426, 5.204], [13.114, 11.628, 7.115], [10.141, 13.524, 5.331], [9.312, 7.608, 5.209], [2.499, 10.268, 0.057], [9.81, 12.765, 1.598], [6.052, 10.257, 11.782], [2.181, 3.372, 2.902], [7.574, 11.694, 3.968], [2.057, 0.397, 0.729], [1.512, 6.01, 11.563], [12.219, 4.142, 11.045], [8.816, 3.385, 12.698], [6.671, 1.187, 5.697], [4.259, 9.673, 3.459], [8.632, 1.034, 8.256], [6.609, 5.167, 5.626], [7.518, 0.191, 11.807], [0.153, 7.901, 6.451], [0.802, 4.31, 8.186], [7.589, 9.234, 1.345], [5.177, 13.596, 8.574], [12.426, 0.683, 12.709], [11.122, 9.028, 2.513], [5.394, 5.841, 2.317], [10.914, 9.207, 8.474], [10.323, 11.019, 12.095], [10.672, 2.548, 2.642], [1.08, 9.589, 10.032], [13.528, 1.563, 5.185], [2.352, 2.419, 11.137], [12.441, 5.648, 4.313], [12.217, 7.946, 12.067], [4.666, 7.518, 9.675], [6.163, 3.597, 9.459], [3.89, 13.724, 4.064], [9.263, 5.865, 1.921], [6.159, 9.139, 6.765], [8.595, 7.458, 12.111], [5.033, 2.341, 0.284]]}}, "structure_relaxed_by_dft": {"cubic_cell_side_angstrom": 13.705, "positions_angstrom": {"Ge": [[11.802, 5.678, 12.783], [12.135, 10.337, 4.301], [7.869, 10.936, 6.939], [8.118, 0.545, 3.791], [10.349, 5.209, 5.65], [2.964, 3.592, 13.337], [11.385, 12.537, 13.493], [5.87, 12.453, 6.053], [0.82, 9.826, 7.645], [1.254, 3.794, 5.232], [0.911, 12.544, 12.814], [9.429, 5.636, 13.29], [1.697, 13.321, 3.029], [7.967, 11.557, 13.21], [7.988, 4.094, 7.896], [6.421, 8.005, 13.211], [3.09, 5.57, 2.987], [1.698, 12.742, 6.462], [11.508, 12.732, 3.322], [4.76, 2.239, 4.123], [4.458, 5.193, 8.954], [5.226, 1.513, 11.558], [10.001, 6.518, 9.688], [6.164, 10.727, 2.421], [3.808, 7.306, 11.894], [12.618, 1.237, 2.754], [6.272, 4.62, 0.082], [0.021, 7.481, 10.361], [11.283, 1.933, 6.267], [10.224, 9.824, 6.495], [2.356, 4.375, 9.939], [13.292, 12.953, 9.302], [3.543, 11.9, 9.553], [13.275, 6.349, 8.191], [2.396, 10.927, 2.477], [4.24, 7.965, 1.325], [0.147, 2.084, 0.61], [4.488, 11.417, 13.047], [7.304, 13.297, 9.525], [10.384, 1.045, 9.999], [9.964, 3.687, 10.342], [4.292, 4.987, 6.5], [13.289, 9.025, 1.417], [11.343, 4.846, 2.409], [10.453, 11.662, 9.616], [7.457, 7.261, 6.626]], "S": [[3.83, 13.1, 11.732], [4.572, 5.069, 12.219], [13.168, 11.587, 0.767], [1.903, 13.52, 8.777], [8.079, 11.175, 9.353], [7.862, 6.413, 8.695], [5.48, 12.423, 1.083], [2.712, 10.573, 6.791], [0.796, 9.655, 3.423], [12.219, 1.228, 8.407], [3.534, 2.883, 6.179], [12.977, 5.362, 0.96], [11.291, 5.356, 7.793], [2.139, 6.999, 1.59]], "Se": [[2.877, 6.451, 5.23], [13.052, 11.662, 7.107], [10.14, 13.49, 5.27], [9.41, 7.703, 5.362], [2.475, 10.295, 13.669], [9.771, 12.817, 1.462], [6.033, 10.13, 11.78], [2.115, 3.432, 2.863], [7.623, 11.672, 3.999], [2.09, 0.439, 0.704], [1.535, 6.014, 11.554], [12.319, 4.111, 11.14], [8.76, 3.502, 12.531], [6.647, 1.176, 5.701], [4.297, 9.655, 3.487], [8.615, 1.069, 8.255], [6.575, 5.148, 5.65], [7.526, 0.155, 11.831], [13.697, 7.92, 6.464], [0.76, 4.269, 8.179], [7.612, 9.177, 1.38], [5.167, 13.562, 8.538], [12.408, 0.758, 12.586], [11.136, 9.01, 2.547], [5.357, 5.871, 2.366], [10.682, 9.124, 8.858], [10.31, 10.931, 12.041], [10.604, 2.611, 2.592], [1.067, 9.577, 10.01], [13.479, 1.553, 5.061], [2.352, 2.351, 11.153], [12.411, 5.613, 4.382], [12.204, 7.94, 12.072], [4.567, 7.459, 9.553], [6.066, 3.482, 9.289], [3.887, 13.661, 4.047], [9.239, 5.928, 1.938], [6.129, 9.18, 6.74], [8.64, 7.518, 12.089], [5.136, 2.33, 0.31]]}}, "run_times": ["melt and quench on a learned NEP in LAMMPS, and an anneal on PET-MAD-S 1.6, 6 runs (100 atoms): 1,077 to 1,409 s each on 4 vCPUs (AMD EPYC).", "r²SCAN+rVV10 relaxation in VASP, 6 runs (100 atoms): 489 to 880 s each on 16 vCPUs (AMD EPYC, Intel Xeon).", "r²SCAN response to a field in VASP, 4 runs (100 atoms): 1,131 to 3,412 s each on 16 vCPUs (AMD EPYC, Intel Xeon).", "r²SCAN+rVV10 force constants in VASP, 4 runs (100 atoms): 390 to 745 s each on 16 vCPUs (AMD EPYC, Intel Xeon).", "r²SCAN+rVV10 elastic constants in VASP, 6 runs (100 atoms): 693 to 1,191 s each on 16 vCPUs (AMD EPYC, Intel Xeon).", "HSE06 levels in VASP, 4 runs (100 atoms): 198 to 324 s each on 16 vCPUs (AMD EPYC).", "r²SCAN optical spectrum in VASP, 4 runs (100 atoms): 396 to 619 s each on 16 vCPUs (AMD EPYC, Intel Xeon)."]}